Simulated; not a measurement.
{"formula": "TiO2", "space_group": "P4_2/mnm", "property": "a dopant's or impurity's charge states, levels and formation energy", "of": {"defect": "As on O's site"}, "series": ["Guests on O's site in TiO2 (P4_2/mnm)", "As on O's site in different crystals"], "results": {"r²SCAN": {"method": {"name": "r²SCAN supercell at one k-point, searched from several starting structures in PBEsol, corrected for its size, and set against HSE06's band edges, with the energies of the states that are stable or nearly so from a larger supercell of 192 atoms", "program": "VASP 6.6.1 for the supercells and the alignment of the band edges, and our DFT code for the host's permittivities, gap in HSE06 and competing phases, with our own scripts for the search, the relaxations and the size correction", "known_error": "As it's run here, 23 levels of single acceptors were 0.20 eV from measured ones on average, or 48% of their mean depth, and mostly too deep. It gave no value for 1 more, which may be the harder ones. The tests of the method as it's run here weren't blind: the calculation, and our rules for which values count, were refined after results on those cases had been seen, though nothing was fitted to them. With earlier builds and no larger supercell, a blind test missed our pass mark on 15 acceptors, whose depths were 0.20 eV from measured ones on average (75% of the mean depth), and mostly too large. Formation energies were checked only for 8 interstitial 3d metals in Si, and were 0.43 eV (16%) from measured ones on average, and mostly too low.", "formation_energies": "They are VASP's, all lowered by 0.50 eV, which is our DFT code's difference from it on single points at a charge of +5, each with its own elements. That is because VASP's PAW files here are lighter. At a charge of +7 the shifted energy still lies about 0.26 eV above our DFT code's. The codes' difference can change with the guest's valence and bonds, so at another charge most of that shift may not apply."}, "values": {"host_band_gap_in_HSE06_eV": 3.38, "stable_charges": null, "transition_levels": [{"charges": "+7/+5", "above_valence_band_eV": 1.46, "below_conduction_band_eV": 1.92}, {"charges": "+5/+3", "above_valence_band_eV": null, "below_conduction_band_eV": null}, {"charges": "+3/+2", "above_valence_band_eV": null, "below_conduction_band_eV": null}, {"charges": "+2/-1", "above_valence_band_eV": null, "below_conduction_band_eV": null}], "formation_energy_with_fermi_level_at_valence_band_top_eV": {"+7": -13.8, "+5": -10.87, "+3": null, "+2": null, "0": 4.24, "-1": 6.71}, "formation_energy_with_fermi_level_in_mid_gap_eV": null, "growth_for_these_energies": {"favours_the_defect": "most", "chemical_potentials_from_elements_at_0_K_eV": {"As": 0.0, "O": -3.71}, "in_equilibrium_with": ["elemental As", "solid Ti₉O₁₇ from the Materials Project"]}, "capture_of_a_carrier": {"charge_before": -1, "captures": "hole", "zero_phonon_line_eV": 2.47, "relaxation_energy_eV": 0.89, "mean_phonon_energy_meV": 42, "huang_rhys_factor": 21.4, "classical_barrier_to_nonradiative_capture_eV": 0.7, "emission_peak_if_radiative_eV": 1.58, "emission_width_at_300_K_eV": 0.56}}, "bader_charges": {"method": "Bader's partition of r²SCAN's density in our DFT code, on VASP's structures and spins, in units of e. They are usually much smaller than formal charges.", "by_the_cell's_charge": {"+7": {"guest": 2.88, "atom_that_it_replaces": -1.19, "nearest_neighbours": [{"element": "O", "count": 4, "mean_charge": -1.21, "in_the_perfect_crystal": -1.19}]}, "+5": {"guest": 1.8, "atom_that_it_replaces": -1.19, "nearest_neighbours": [{"element": "O", "count": 3, "mean_charge": -1.22, "in_the_perfect_crystal": -1.19}]}, "−1": {"guest": -0.59, "atom_that_it_replaces": -1.19, "nearest_neighbours": [{"element": "Ti", "count": 4, "mean_charge": 2.16, "in_the_perfect_crystal": 2.38}, {"element": "O", "count": 6, "mean_charge": -1.19, "in_the_perfect_crystal": -1.19}]}}}, "second_code": {"method": "Our DFT code repeated the stable states in r²SCAN as single points on VASP's structures and spins, with its own PAW files and its own energies of the elements. It then searched each for a lower electronic state, with the spin free and the atoms held. The structures, the band edges, any change in a larger supercell and any hydrogen-like estimate are taken from the first calculation, so those aren't checked.", "levels_above_valence_band": {"(+7/+5)": {"VASP_eV": 1.46, "dft_eV": 1.59, "difference_as_percent_of_the_gap": 3.8}}, "search_by_charge": {"+7": "It found no state more than 0.05 eV lower.", "+5": "It found no state more than 0.05 eV lower.", "−1": "It found no state more than 0.05 eV lower."}}}, "HSE06": {"method": {"name": "HSE06 supercell at one k-point, with the atoms relaxed from where r²SCAN left them after a search in PBEsol, and corrected for its size, with r²SCAN's changes of energy in a larger supercell of 192 atoms", "program": "Our DFT code, after the semilocal runs in VASP 6.6.1, with our own scripts for the search, the relaxations and the size correction", "known_error": "As it's run here, 22 levels of single acceptors were 0.12 eV from measured ones on average, or 29% of their mean depth. It gave no value for 2 more, which may be the harder ones. The tests of the method as it's run here weren't blind: the calculation, and our rules for which values count, were refined after results on those cases had been seen, though nothing was fitted to them."}, "values": {"host_band_gap_eV": 3.42, "stable_charges": null, "transition_levels": [{"charges": "+7/+5", "above_valence_band_eV": null, "below_conduction_band_eV": null}, {"charges": "+5/-1", "above_valence_band_eV": null, "below_conduction_band_eV": null}]}}, "DD-RSH-CAM": {"method": {"name": "DD-RSH-CAM supercell at one k-point, with the atoms relaxed from where r²SCAN left them after a search in PBEsol, and corrected for its size, with r²SCAN's changes of energy in a larger supercell of 192 atoms", "program": "Our DFT code, after the semilocal runs in VASP 6.6.1, with our own scripts for the search, the relaxations and the size correction", "known_error": "As it's run here, 20 levels of single acceptors were 0.53 eV from measured ones on average, or 122% of their mean depth, and mostly too deep. We count that as a miss. It gave no value for 4 more, which may be the harder ones. The tests of the method as it's run here weren't blind: the calculation, and our rules for which values count, were refined after results on those cases had been seen, though nothing was fitted to them."}, "values": {"host_band_gap_eV": 4.12, "stable_charges": null, "transition_levels": [{"charges": "+7/+5", "above_valence_band_eV": null, "below_conduction_band_eV": null}, {"charges": "+5/+4", "above_valence_band_eV": 3.45, "below_conduction_band_eV": 0.67}, {"charges": "+4/-1", "above_valence_band_eV": null, "below_conduction_band_eV": null}]}}}, "explaining_quantities": {"about": "These are for the first supercell, and the charges that came out stable, except those whose energy is only an estimate. Each functional relaxes from the last one's structure, and stops once it's predicted to gain under 8 meV more (16 in r²SCAN, after its first step), so distances may be a few hundredths of an Å off its own minimum, or still the last one's. One k-point can split bonds that should be equal, by as much as 6% for a soft centre in a narrow gap, and so a splitting of that size doesn't show a real distortion. A guest's move off its site may be false too. Orbitals are Kohn–Sham ones at the supercell's one k-point, which misses the band edges, and count from that functional's own valence-band top with no correction for the cell's charge, so they aren't transition levels. The nearest atoms needn't all be bonded.", "host_band_edges_on_r²SCAN's_structure_with_the_mean_potentials_aligned": {"r²SCAN": {"valence_band_top_eV": 0.0, "conduction_band_bottom_eV": 2.19}, "HSE06": {"valence_band_top_eV": -0.63, "conduction_band_bottom_eV": 2.75}}, "r²SCAN": {"moments_and_shares": "within VASP's atomic spheres", "nearest_atoms_of_the_replaced_atom_Å": {"Ti": [1.95, 1.95, 1.98]}, "by_charge": {"+7": {"is_settled": false, "nearest_atoms_Å": {"O": [1.68, 1.7, 1.75]}, "guest_off_its_site_Å": 1.69, "largest_move_of_a_host_atom_Å": 2.43, "the_cell's_moment_μB": 0, "highest_filled_orbital": {"eV": -0.26, "percent_on_the_guest": 0}, "lowest_empty_orbital": {"eV": 2.45, "percent_on_the_guest": 0}}, "+5": {"is_settled": false, "nearest_atoms_Å": {"O": [1.76, 1.89]}, "guest_off_its_site_Å": 1.43, "largest_move_of_a_host_atom_Å": 1.92, "the_cell's_moment_μB": 0, "highest_filled_orbital": {"eV": -0.24, "percent_on_the_guest": 0}, "lowest_empty_orbital": {"eV": 2.49, "percent_on_the_guest": 0}}, "-1": {"is_settled": false, "nearest_atoms_Å": {"Ti": [2.37, 2.38, 2.39, 2.62], "O": [2.63, 2.65, 2.65, 2.65, 2.72, 2.8]}, "guest_off_its_site_Å": 0.66, "largest_move_of_a_host_atom_Å": 0.36, "the_cell's_moment_μB": 0, "highest_filled_orbital": {"eV": 1.3, "percent_on_the_guest": 30}, "lowest_empty_orbital": {"eV": 2.45, "percent_on_the_guest": 0}}}}, "HSE06": {"moments_and_shares": "Hirshfeld's and Voronoi's, in our DFT code", "nearest_atoms_of_the_replaced_atom_Å": {"Ti": [1.94, 1.94, 1.99]}, "by_charge": {"+7": {"is_settled": false, "nearest_atoms_Å": {"O": [1.68]}, "guest_off_its_site_Å": 1.69, "largest_move_of_a_host_atom_Å": 2.4, "the_cell's_moment_μB": 0, "highest_filled_orbital": {"eV": -0.26, "percent_on_the_guest": 0}, "lowest_empty_orbital": {"eV": 3.75, "percent_on_the_guest": 0}}, "+5": {"is_settled": false, "nearest_atoms_Å": {"O": [1.75, 1.86]}, "guest_off_its_site_Å": 1.46, "largest_move_of_a_host_atom_Å": 1.91, "the_cell's_moment_μB": 0, "highest_filled_orbital": {"eV": -0.13, "percent_on_the_guest": 28}, "lowest_empty_orbital": {"eV": 3.76, "percent_on_the_guest": 0}}, "-1": {"is_settled": false, "nearest_atoms_Å": {"Ti": [2.39, 2.39, 2.4, 2.6], "O": [2.65, 2.65, 2.67, 2.68, 2.76, 2.78]}, "guest_off_its_site_Å": 0.63, "largest_move_of_a_host_atom_Å": 0.39, "the_cell's_moment_μB": 0, "highest_filled_orbital": {"eV": 1.63, "percent_on_the_guest": 36}, "lowest_empty_orbital": {"eV": 3.67, "percent_on_the_guest": 0}}}}, "DD-RSH-CAM": {"moments_and_shares": "Hirshfeld's and Voronoi's, in our DFT code", "nearest_atoms_of_the_replaced_atom_Å": {"Ti": [1.94, 1.94, 1.99]}, "by_charge": {"+7": {"is_settled": false, "nearest_atoms_Å": {"O": [1.68]}, "guest_off_its_site_Å": 1.68, "largest_move_of_a_host_atom_Å": 2.41, "the_cell's_moment_μB": 0, "highest_filled_orbital": {"eV": -0.26, "percent_on_the_guest": 0}, "lowest_empty_orbital": {"eV": 4.45, "percent_on_the_guest": 0}}, "+5": {"is_settled": false, "nearest_atoms_Å": {"O": [1.84]}, "guest_off_its_site_Å": 1.49, "largest_move_of_a_host_atom_Å": 1.91, "the_cell's_moment_μB": 0, "highest_filled_orbital": {"eV": 0.01, "percent_on_the_guest": 34}, "lowest_empty_orbital": {"eV": 4.45, "percent_on_the_guest": 0}}, "+4": {"is_settled": false, "nearest_atoms_Å": {"O": [1.84]}, "guest_off_its_site_Å": 1.48, "largest_move_of_a_host_atom_Å": 1.92, "the_cell's_moment_μB": 1, "moment_on_the_guest_μB": 0.0, "highest_filled_orbital": {"eV": 1.92, "percent_on_the_guest": 0}, "lowest_empty_orbital": {"eV": 4.45, "percent_on_the_guest": 0}}, "-1": {"is_settled": false, "nearest_atoms_Å": {"Ti": [2.39, 2.39, 2.41, 2.61], "O": [2.64, 2.65, 2.68, 2.69, 2.76, 2.77]}, "guest_off_its_site_Å": 0.63, "largest_move_of_a_host_atom_Å": 0.39, "the_cell's_moment_μB": 0, "highest_filled_orbital": {"eV": 1.9, "percent_on_the_guest": 38}, "lowest_empty_orbital": {"eV": 4.35, "percent_on_the_guest": 0}}}}}, "structure": {"host": {"relaxed_in": "r²SCAN", "relaxed_by": "our DFT code", "cell": {"a": 4.596, "c": 2.953}, "sites": [["Ti", "2a", 0, 0, 0], ["O", "4f", 0.3046, 0.3046, 0]], "starting_structure": "a measured one from the Crystallography Open Database"}, "defect_in_r²SCAN": {"supercell_vectors_Å": [[9.193, 0.0, -2.953], [0.0, 4.596, -8.859], [4.596, 9.193, 0.0]], "the_16_nearest_atoms_from_the_guest_by_charge_Å": {"+7, not settled": [["O", 0.0, 1.67, 0.01], ["O", 0.67, -0.61, 1.42], ["O", 0.52, -0.67, -1.47], ["O", -1.52, -0.88, 0.04], ["Ti", -0.9, -2.24, -1.61], ["Ti", -0.89, -2.3, 1.54], ["O", 0.0, -2.93, -0.02], ["O", -2.29, 1.23, -1.46], ["O", -2.3, 1.25, 1.49], ["O", 2.23, 1.4, -1.64], ["O", 2.99, -1.14, -0.08], ["Ti", -0.98, 2.68, 1.59], ["Ti", -3.25, 0.47, -0.02], ["Ti", -0.97, 2.74, -1.54], ["Ti", 1.3, 0.38, -3.02], ["O", 0.02, 1.67, 2.9]], "+5, not settled": [["O", -0.25, 1.71, -0.24], ["O", 0.29, -0.48, -1.67], ["O", -1.68, -0.84, -0.14], ["O", -0.08, -2.78, -0.2], ["Ti", -1.12, -2.24, 1.3], ["O", 2.63, -1.23, -0.21], ["Ti", -1.07, -2.1, -1.77], ["O", 2.35, 1.26, 1.25], ["O", -2.43, 1.3, 1.25], ["O", 2.37, 1.27, -1.66], ["O", -0.09, 1.73, 2.67], ["Ti", -1.06, 2.76, 1.3], ["O", -2.45, 1.29, -1.67], ["Ti", 1.46, 0.54, 2.83], ["Ti", 3.21, 0.5, -0.19], ["Ti", 1.35, 0.43, -3.07]], "-1, not settled": [["Ti", -2.16, -0.98, 0.03], ["Ti", 0.57, 1.7, 1.56], ["Ti", 0.58, 1.72, -1.55], ["Ti", 2.52, -0.72, 0.01], ["O", 2.05, 0.19, -1.64], ["O", -1.01, -1.93, -1.51], ["O", 2.05, 0.19, 1.66], ["O", -1.01, -1.92, 1.53], ["O", 1.38, -2.34, 0.01], ["O", 1.39, 2.43, 0.01], ["O", -0.41, 0.52, -2.95], ["O", -0.41, 0.51, 2.98], ["O", -2.71, 0.0, -1.47], ["O", -2.75, -0.02, 1.52], ["O", -0.94, 2.8, -1.47], ["O", -0.93, 2.81, 1.5]]}}}, "notes": {"on all the methods": ["Charges from +7 to −1 were calculated, in a supercell of 78 atoms whose images lie 9.7 Å apart. There, at one mean-value k-point, away from Γ, VASP relaxed 87 defect structures with PBEsol, and then, with r²SCAN, the best at each charge that the defect held. A relaxation stops, often at its first step in the second functional, once it is predicted to gain under 4 meV more in the first or 8 meV in the second (16 after its first step), and that gain is counted. One that runs out of steps may have up to 50 meV left. The size correction (after Kumagai and Oba) uses a static permittivity of over 200. Of the structures in PBEsol, 28 began from random distortions, at charges of +7, +5 and −1, and two of these came to no usable end. Where PBEsol left other forms near the best there, the lowest few were relaxed in r²SCAN too. Last, ten in PBEsol began from the best structure of a nearby charge. That stage found no clearly lower state that is counted. Since the first supercell's size can decide between close structures, one more of them, at a charge of +7, was relaxed in r²SCAN in a larger one too. For the charge +7 such a structure lies 0.39 eV (12% of HSE06's gap) below the earlier choice there, and 1.09 eV above it in the first supercell. It takes that one's place in both cells. A structure that was replaced didn't go on to the hybrids, in which it could be the lower.", "Only the nearest neighbours are listed, so longer bonds may be left out.", "Every value leaves out spin–orbit coupling, which in r²SCAN hardly changes the host's gap.", "The host was relaxed with its symmetry kept. On a coarser k-mesh that both codes took, VASP's gap with the supercell's PAW files differs from our DFT code's in HSE06 by −0.077 eV (−2.3%), and in DD-RSH-CAM by −0.083 eV (−2.1%). The conduction-band bottom is set by our DFT code's gap, so depths below it from VASP's cells would change by as much against VASP's own.", "DD-RSH-CAM's share of exact exchange comes from the electronic permittivity in r²SCAN, and wasn't made self-consistent. Fitted to the screening in the random-phase approximation on r²SCAN's bands, its inverse range is 1.44 Å⁻¹.", "The search can still miss a lower structure. In 91 settled defects of a random sample, twelve further random starting structures at each charge that they held lowered the least energy at some Fermi level by over 0.1 eV in 11, in r²SCAN's first supercell. The median of those falls was 0.4 eV (17% of the gap), and the largest 1.9 eV. Counting unstable charges too, 27 of 424 states fell by over 0.1 eV. This record's values include no such further random structures.", "To scale any error here, 0.1 eV is 3% of this crystal's gap in HSE06. The tests and other runs of ours that the methods' notes cite mostly used earlier builds of the programs."], "on r²SCAN": ["Aligned by the mean electrostatic potential, HSE06's valence-band top lies 0.63 eV below r²SCAN's, and its conduction-band bottom 0.56 eV above r²SCAN's, whose gap is 2.19 eV with the supercell's settings. Unless it is said below, a deep level stays put while those edges move, so its depth changes by that edge's shift.", "With r²SCAN, VASP also relaxed the states that are stable or nearly so in a larger supercell, of 192 atoms whose images lie 13.0 Å apart, and corrected them likewise. That changed their energies by −0.36 eV at +7, +0.41 eV at +6, +0.53 eV at +5, +0.49 eV at +4 with the electron trapped, +0.24 eV at +3, −0.03 eV at +1, +0.04 eV at 0 and 0.00 eV at −1. The results include those changes, while the structures and the relaxation that follows a capture are the first cell's. Any other charge takes the change of the nearest one that was repeated without a trapped carrier, or of that one's earlier structure where the larger cell chose another. Counting from the valence-band top, and with the structures that the larger cell chose, the first cell alone gave (+7/+5) at 1.02 eV; (+5/−1) unsettled at 3.02 eV. A still larger cell might move (+7/+5) and the formation energy by up to as much again, either way. For the charge +7 the larger cell seems to have fallen into a lower form. Relaxed again in r²SCAN from HSE06's structure, the first cell reaches a like one, 1.28 eV below its earlier state. So at that charge r²SCAN's structure, orbitals and any capture are that form's, as are any single points on it, while its energy is still the larger cell's.", "The level (+7/+5) takes more than one electron at once (negative U), and there the charge +6 lies 1.38 eV higher. The level (+3/+2) isn't given: a further electron may well be held like the one before it, but this method can't show how deeply. The charge of −1 may not be stable at all, since the state at a charge of +2 may lie lower.", "At a charge of −1, it has 4 Ti at 2.37 to 2.62 Å and 6 O at 2.63 to 2.80 Å, where O had 3 Ti at 1.95 to 1.98 Å and 5 O at 2.54 to 2.78 Å, and lies 0.7 Å off the site.", "At a charge of +1 it or the atoms near it can rearrange, but the best such structure that was found misses being stable by 0.32 eV where it comes nearest: it has 1 O at 1.85 Å, where O had 3 Ti at 1.95 to 1.98 Å (of which 3 Ti are now 2.40 to 2.49 Å away), and lies 0.9 Å off the site.", "At a charge of −1 the defect can capture a hole from the valence-band top, which frees 2.47 eV. The atoms then move, by 4.6 amu^½ Å in mass-weighted distance, and give 0.89 eV to phonons, so the emission peaks at 1.58 eV. Of that relaxation, 0.26 eV is the correction for the cell's size, mostly for the ions' polarisation beyond it. The motion and its forces are only those within the cell. By the forces that set off that motion, the phonons' mean energy is 42 meV, and so the Huang–Rhys factor is 21. That makes the band 0.45 eV wide at half its height in the cold, and 0.56 eV at 300 K. The two states' parabolas cross 0.70 eV up, which is the classical barrier to capture without light. Any error in HSE06's gap passes into these energies. This capture is at the level (0/−1), 2.47 eV above the valence-band top and 0.90 eV below the conduction-band bottom. That isn't among the levels above, since the state at a charge of 0 misses being stable by 0.46 eV where it comes nearest. In that state, with one unpaired electron and 53% of the atoms' spin on one As, it has 3 Ti at 2.34 to 2.39 Å and 6 O at 2.66 to 2.83 Å, where O had 3 Ti at 1.95 to 1.98 Å and 5 O at 2.54 to 2.78 Å, and lies 0.4 Å off the site. Stiff modes rule the phonons' mean energy, so the Huang–Rhys factor is a lower bound. In our tests of an earlier version of this method in GaN, emission peaks were 0.15 to 0.9 eV too low, or 4 to 26% of its gap.", "At a charge of +7 the correction for the cell's size is 0.7 eV. It takes the charge as a point, and hasn't been tested here at so high a charge, so what rests on that state is less sure than usual.", "These further numbers aren't settled. By r²SCAN's own states, at +7, +6, +5, +3, +1, 0 and −1, without the trapped one, (+5/−1) lies 0.45 eV below the conduction-band bottom.", "There is only a bound on the energy at a charge of +3 and +2, so the levels on either side aren't settled, and nor is the energy in mid-gap.", "These numbers aren't settled, and are only for information. The charges that came out stable are +7, +5 and −1. With the Fermi level at the valence-band top, the formation energy came out at −4.31 eV or less at a charge of +3 and −0.94 eV or less at +2. A bound isn't a run's energy, but that of the next charge with a weakly bound carrier added. Counted from the valence-band top, the runs put the level (+5/−1) at 2.93 eV. In mid-gap the formation energy came out at −2.43 eV.", "With the Fermi level at the valence-band top, the formation energy is −10.95 eV at a charge of +6 and −7.67 eV at +4. By these runs those charges are never stable.", "O₂ is taken as no richer than at 1000 K and 1 bar, and all else is at 0 K. With the Fermi level less than 2.17 eV above the valence-band top its energy is below zero, so it would form until it had pushed the Fermi level back.", "In such a compound of Ti, HSE06's gap may be too wide as well as too narrow, and the levels' depths err with it. The edges' error also passes into the formation energies of charged states, and of those with a shallow or localised carrier.", "The chemical potentials rest on energies at 0 K in r²SCAN, by our DFT code, of the elements, the host and any competing phases, each relaxed within its symmetry and searched for lower magnetic states in small cells. Those phases were picked from lists of known and predicted crystals by earlier calculations and learned potentials' estimates, so one may have been missed. Unmeasured cells that seem to be only the host with a little of the guest weren't counted."], "on HSE06": ["Our DFT code then relaxed the perfect cell and eight of the defect's structures in HSE06, on the same lattice. The perfect cell's atoms moved by up to 0.02 Å, which gained 0.06 eV, and the defect's structures were given the same moves beforehand. The valence-band top and the gap of 3.42 eV are HSE06's by our DFT code for the crystal's own cell, whose atoms were relaxed likewise, but on a k-mesh and with its symmetry kept. That widened the gap by 0.04 eV.", "At each structure's end our DFT code searched for a lower electronic state, with the net spin free. The atoms were held in that search, so it can miss a state that is lower only once they have moved. For the states that count it found none more than 0.03 eV lower.", "With r²SCAN, VASP also relaxed the states that are stable or nearly so in a larger supercell, of 192 atoms whose images lie 13.0 Å apart, and corrected them likewise. That changed their energies by −0.36 eV at +7, +0.41 eV at +6, +0.53 eV at +5, +0.49 eV at +4, +0.24 eV at +3, −0.03 eV at +1, +0.04 eV at 0 and 0.00 eV at −1. HSE06 wasn't run in that cell, and its energies at those charges are given the same changes. A still larger cell might move a level by up to as much again, either way. Any other charge takes the change of the nearest one that was repeated without a trapped carrier, or of that one's earlier structure where the larger cell chose another. Where its own electron is spread and not trapped, that state takes the change of the one without it. An exception is a charge of +7, where HSE06's energy is changed by +0.41 eV instead. There the larger cell seems to have fallen into a lower form that HSE06's cell already has, and whose gain would otherwise count twice. Relaxed in r²SCAN from HSE06's structure, and corrected likewise, the first cell too ends below its earlier energy, by at least the part that is left out.", "As the Fermi level rises through the gap, the defect's charge seems to go from +7 to +5, then −1. (+7/+5) isn't settled: at a charge of +6, its electron might trap itself in so polar a crystal, and no distortion that would trap it was calculated. Whatever that state's energy, the charges +7 and +5 cross 2.08 eV above the valence-band top and 1.34 eV below the conduction-band bottom. The charge of +5 may not be stable at all, since the state at a charge of +6 may lie lower. (+5/−1) isn't settled: at a charge of +2, its electron might trap itself in so polar a crystal, and no distortion that would trap it was calculated. The charge of −1 may not be stable at all, since the state at a charge of +2 may lie lower.", "Counting from the valence-band top, the study from r²SCAN's energies, in HSE06's gap of 3.38 eV on r²SCAN's structure, has (+7/+5) at 1.46 eV; (+5/−1) unsettled at 2.93 eV.", "At a charge of −1, it has 4 Ti at 2.39 to 2.60 Å and 6 O at 2.65 to 2.78 Å, where O had 3 Ti at 1.94 to 1.99 Å and 5 O at 2.52 to 2.78 Å, and lies 0.6 Å off the site.", "At a charge of +3 it can rearrange, but the best such structure that was found misses being stable by 0.01 eV where it comes nearest: it has 2 O at 1.79 Å, where O had 3 Ti at 1.94 to 1.99 Å (of which 3 Ti are now 2.49 to 3.10 Å away), and lies 1.4 Å off the site, and one Ti atom has moved 1.7 Å away from the defect's site.", "The defect's own relaxation in HSE06 gained 0.93 eV at +7, 0.14 eV at +6, 0.13 eV at +5, 0.20 eV at +4, 1.02 eV at +3, 0.09 eV at +1, 0.09 eV at 0 and 0.09 eV at −1.", "At a charge of +7 the correction for the cell's size is −0.8 eV. It takes the charge as a point, and hasn't been tested here at so high a charge, so what rests on that state is less sure than usual.", "These further numbers aren't settled. By HSE06's own states, at +7, +6, +5, +4, +3, +1, 0 and −1, (+5/−1) lies 0.26 eV below the conduction-band bottom, and (+7/+6) lies 0.54 eV inside the conduction band.", "In such a compound of Ti, HSE06's gap may be too wide as well as too narrow, and the levels' depths err with it."], "on DD-RSH-CAM": ["Our DFT code then relaxed the perfect cell and eight of the defect's structures in DD-RSH-CAM, on the same lattice. The perfect cell's atoms moved by up to 0.02 Å, which gained 0.12 eV, and the defect's structures were given the same moves beforehand. The valence-band top and the gap of 4.12 eV are DD-RSH-CAM's by our DFT code for the crystal's own cell, whose atoms were relaxed likewise, but on a k-mesh and with its symmetry kept. That widened the gap by 0.07 eV. DD-RSH-CAM's share of exact exchange falls from 100% at short range to 14% at long range, which is the inverse of the crystal's electronic permittivity, and is half way between at 0.3 Å. Where a band edge is made of d levels whose shell isn't full, DD-RSH-CAM's gap can be far too wide: by 1 to 3 eV in the monoxides from MnO to NiO (Liu et al., 2020, J. Phys.: Condens. Matter 32, 015502). In our tests it is 0.7 eV too wide in TiO₂, whose shell is empty, and in LiCoO₂, whose cobalt has no moment, it is 6.5 eV where HSE06 gives 4.2.", "At each structure's end our DFT code searched for a lower electronic state, with the net spin free. The atoms were held in that search, so it can miss a state that is lower only once they have moved. For the states that count it found none more than 0.03 eV lower.", "With r²SCAN, VASP also relaxed the states that are stable or nearly so in a larger supercell, of 192 atoms whose images lie 13.0 Å apart, and corrected them likewise. That changed their energies by −0.36 eV at +7, +0.41 eV at +6, +0.53 eV at +5, +0.49 eV at +4, +0.24 eV at +3, −0.03 eV at +1, +0.04 eV at 0 and 0.00 eV at −1. DD-RSH-CAM wasn't run in that cell, and its energies at those charges are given the same changes. A still larger cell might move a level by up to as much again, either way. Any other charge takes the change of the nearest one that was repeated without a trapped carrier, or of that one's earlier structure where the larger cell chose another. Where its own electron is spread and not trapped, that state takes the change of the one without it. An exception is a charge of +7, where DD-RSH-CAM's energy is changed by +0.41 eV instead. There the larger cell seems to have fallen into a lower form that DD-RSH-CAM's cell already has, and whose gain would otherwise count twice. Relaxed in r²SCAN from DD-RSH-CAM's structure, and corrected likewise, the first cell too ends below its earlier energy, by at least the part that is left out.", "As the Fermi level rises through the gap, the defect's charge seems to go from +7 to +5, then +4, then −1. (+7/+5) isn't settled: at a charge of +6, its electron might trap itself in so polar a crystal, and no distortion that would trap it was calculated. Whatever that state's energy, the charges +7 and +5 cross 2.49 eV above the valence-band top and 1.63 eV below the conduction-band bottom. The charge of +5 may not be stable at all, since the state at a charge of +6 may lie lower. (+5/+4) lies 3.45 eV above the valence-band top and 0.67 eV below the conduction-band bottom. (+4/−1) isn't settled: at a charge of +2, its electron might trap itself in so polar a crystal, and no distortion that would trap it was calculated. The charge of −1 may not be stable at all, since the state at a charge of +2 may lie lower.", "Counting from the valence-band top, the study from r²SCAN's energies, in HSE06's gap of 3.4 eV, has (+7/+5) at 1.46 eV; (+5/−1) unsettled at 2.93 eV. That puts (+7/+5) 1.91 eV below HSE06's conduction-band bottom.", "At a charge of −1, it has 4 Ti at 2.39 to 2.61 Å and 6 O at 2.64 to 2.77 Å, where O had 3 Ti at 1.94 to 2.00 Å and 5 O at 2.51 to 2.78 Å, and lies 0.6 Å off the site.", "At a charge of +3 it can rearrange, but the best such structure that was found misses being stable by 0.05 eV where it comes nearest: it has 2 O at 1.78 Å, where O had 3 Ti at 1.94 to 2.00 Å (of which 3 Ti are now 2.49 to 3.14 Å away), and lies 1.4 Å off the site, and one Ti atom has moved 1.6 Å away from the defect's site.", "At a charge of +7 the correction for the cell's size is −0.7 eV. It takes the charge as a point, and hasn't been tested here at so high a charge, so what rests on that state is less sure than usual.", "These further numbers aren't settled. By DD-RSH-CAM's own states, at +7, +6, +5, +4, +3, +1, 0 and −1, (+4/−1) lies 0.53 eV below the conduction-band bottom, and (+7/+6) lies 0.41 eV inside the conduction band."]}, "run_times": ["HSE06 single point, with a search for lower states, in our DFT code (78 atoms): 280 s on 8 vCPUs (AMD EPYC).", "HSE06 relaxation, with a search for lower states, in our DFT code, 4 runs (78 atoms): 139 to 1,762 s each on 8 vCPUs (AMD EPYC, Intel Xeon).", "HSE06 band edges of the host in our DFT code (6 atoms): 11 s on 16 vCPUs (AMD EPYC).", "HSE06 relaxation of the host's own cell in our DFT code (6 atoms): 34 s on 8 vCPUs (Intel Xeon).", "HSE06 band edges of the host in our DFT code (6 atoms): 11 s on 8 vCPUs (AMD EPYC).", "HSE06 relaxation, with a search for lower states, in our DFT code, 6 runs (78 atoms): 20 to 33 s each on one H200.", "DD-RSH-CAM single point, with a search for lower states, in our DFT code (78 atoms): 417 s on 8 vCPUs (AMD EPYC).", "DD-RSH-CAM relaxation, with a search for lower states, in our DFT code, 4 runs (78 atoms): 310 to 6,272 s each on 8 vCPUs (AMD EPYC, Intel Xeon).", "DD-RSH-CAM band edges of the host in our DFT code (6 atoms): 13 s on 16 vCPUs (AMD EPYC).", "DD-RSH-CAM relaxation of the host's own cell in our DFT code (6 atoms): 21 s on 8 vCPUs (AMD EPYC).", "DD-RSH-CAM band edges of the host in our DFT code (6 atoms): 43 s on 8 vCPUs (Intel Xeon).", "DD-RSH-CAM relaxation, with a search for lower states, in our DFT code, 6 runs (78 atoms): 32 to 58 s each on one H200.", "HSE06 single point of a reference in our DFT code, 2 runs (2 atoms): 10 to 57 s each on 8 vCPUs (AMD EPYC).", "r²SCAN single point, with a search for lower states, in our DFT code, 4 runs (78 atoms): 41 to 178 s each on 8 vCPUs (AMD EPYC, Intel Xeon).", "r²SCAN single point of a reference in our DFT code, 2 runs (2 atoms): 6 to 9 s each on 8 vCPUs (AMD EPYC)."]}